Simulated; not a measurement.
{"formula": "NbW6Mo", "space_group": "P4/mmm", "property": "phonon-limited electrical resistivity", "method": {"name": "Harmonic phonons and their coupling to the electrons by linear response in PBEsol, with spin–orbit coupling, and then the Boltzmann equation, whose result our own script scales to the converged plasma energy", "program": "dft", "known_error": "In our tests on 16 heavy metals it gave 0.6 to 1.3 times the measured resistivities, and typically 0.85 times."}, "notes": ["Its metals are perfectly ordered here, and a real alloy of them may not be. The resistivity is the ordered model's. Scattering by disorder is left out, and can far outweigh the phonons', so the disordered alloy's may be many times higher.", "The mesh of phonons stands for a supercell 13 Å wide. The electrons' smearing of 0.4 eV, with which the phonons were calculated, can hide a weak charge-density wave. For the sums over the Fermi surface, the phonons and their coupling were interpolated onto a much denser mesh.", "The resistivity that is given without an axis is the inverse of the conductivity's mean over directions, the mean free path is a mean too, and the plasma energy a root mean square.", "In our tests on 19 superconductors, which were without spin–orbit coupling, λ in PBEsol missed the value inferred from experiment by a factor of 1.4 on average.", "It's in PBEsol since we don't run r²SCAN's linear response with spin–orbit coupling."], "caution": "Some of these results are doubtful; see the notes after them.", "structure": {"cell": {"a": 4.495, "c": 6.371}, "sites": [["Nb", "1a", 0, 0, 0], ["W", "1b", 0, 0, 0.5], ["W", "1c", 0.5, 0.5, 0], ["W", "4i", 0, 0.5, 0.2525], ["Mo", "1d", 0.5, 0.5, 0.5]], "relaxed_in": "r²SCAN", "starting_structure": "a calculated one from the Open Quantum Materials Database"}, "values": {"resistivity_300K_microohm_cm": 6.5, "resistivity_by_axis_300K_microohm_cm": {"a": 6.5, "c": 6.6}, "resistivity_rise_300K_percent_per_K": 0.37, "resistivity_77K_microohm_cm": 0.8, "resistivity_of_8nm_wire_along_best_of_three_axes_300K_microohm_cm": 21, "current_weighted_mean_free_path_300K_nm": 19, "drude_lifetime_300K_fs": 19, "electronic_thermal_conductivity_by_wiedemann_franz_300K_W_per_m_K": 110, "plasma_energy_eV": 6.2, "plasma_energy_by_axis_eV": {"a": 6.3, "c": 6.2}, "root_mean_square_fermi_speed_1e6_m_per_s": 0.77, "states_of_both_spins_at_fermi_level_per_eV_per_atom": 0.4, "electron_phonon_coupling_lambda": 0.23, "transport_electron_phonon_coupling": 0.24, "phonon_energy_below_which_half_of_the_transport_coupling_lies_meV": 21, "phonon_energy_below_which_half_of_the_resistivity_at_77K_lies_meV": 20}, "ground_state": {"method": "r²SCAN", "program": "dft", "energy_above_hull_meV_per_atom": 9, "magnetic_order": "none"}, "notes_on_the_results": {"notes": ["The values aren't for the structure given, but for the one to which it relaxes again in PBEsol without spin–orbit coupling, where its volume is 1.7% smaller.", "In μΩ cm, the resistivity is 1207 times the transport coupling, λ_tr, over the square of the plasma energy in eV, times 0.94 for how fully 300 K excites the phonons, and times 0.93 for the rest: the current favours the states that scatter least, and the bands change within kT of the Fermi level. The rise with temperature and the value at 77 K are by Ziman's formula, which at 77 K lay 10 to 80% above the full Boltzmann equation in our tests.", "The wire is a square one along a, the best of three directions at right angles, whose walls scatter every electron diffusely. Wires in other directions may differ: in our two tests on cubic metals, they gave up to 7% more in NiAl, and about twice as much in ReO₃.", "The mean free path isn't scaled to the converged plasma energy, and its convergence with the mesh for the Fermi surface wasn't checked. With an eighth of the points on the mesh for the Fermi surface, the resistivity comes out 2% lower, and the wire's differs by 1%. The full mesh's density of states is within 3% of the converged one. The phonons' own mesh wasn't refined. At q = (0.5, 0, 0), q = (0.5, 0, 0.5), q = (0.5, 0.5, 0) and q = (0.5, 0.5, 0.5) in the reciprocal axes of the cell that is given, where a distortion would double the primitive cell, the phonons are merely interpolated, so an instability there could be missed."]}, "run_times": {"this_property": ["PBEsol single point, 2 runs (8 atoms): 6 s (64 k-points) and 15 s (720 k-points) on 4 vCPUs (Intel Xeon).", "PBEsol relaxation (8 atoms, 294 k-points, 6 steps): 15 s on 4 vCPUs (Intel Xeon).", "PBEsol+SOC DFPT electron–phonon coupling with its ground state, Boltzmann resistivity and Eliashberg equations (8 atoms, 486 k-points, 18-point q-mesh, 9,216-point fine k- and q-mesh): 24 min on 60 vCPUs (Intel Xeon).", "Together these used 24 vCPU-hours."]}}